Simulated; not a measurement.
{"film": "Mo", "face": "Mo(111)", "precursor": "MoCl5", "co_reactants": ["O2"], "about": "A calculated cycle of thermal atomic layer deposition (ALD), in growth on one face of the film itself, so it says nothing of nucleation on another material. Its values are calculated, and use a measurement only where they say so. The precursor and the process may never have been tried, and volatility wasn't calculated. * marks an adsorbed species, (g) a gas and (s) a solid. Formulas show which atoms are joined, and no multiple bonds.", "caveat": "In rev-vdW-DF2's tests of this slab with Cl, CO and an adatom, a finer k-mesh than the energies' moved an energy of adsorption by up to 0.03 eV (1.5%), a wider cell (where the site was the same) by 0.010 eV (0.6%), and more held layers by 0.06 eV (3.7%), where the percentages are of those energies' mean size.", "series": ["Thermal ALD on Mo(111) with O2, in which the metal's precursor changes", "Thermal ALD on Mo(111) from MoCl5, in which the co-reactant changes", "Thermal ALD from MoCl5 and O2, in which the film or its face changes"], "conditions": "MoCl5 at 10 Pa for 2 s, then O2 at 100 Pa for 10 s, each followed by 5 s in vacuum.", "method": {"slab": "The slab was cut from the crystal at rev-vdW-DF2's lattice (a = 3.149 Å), and is 9.7 Å thick, with its lowest 50% of atoms held. In rev-vdW-DF2 its surface energy is 8% above that of the lowest face that was tried, (110).", "dft": "Plane-wave PAW DFT in our DFT code. Each adsorbed fragment and each step was calculated alone on a slab about 11 to 14 Å wide. Learned potentials proposed poses and paths, and rev-vdW-DF2 gave the structures and the adsorbates' harmonic vibrations. r²SCAN+rVV10, optB88-vdW and RPBE are single points on those. optB88-vdW is close kin to rev-vdW-DF2, so their agreement shows little. RPBE has no dispersion, and can leave a molecule unbound on those structures, which acts as a false barrier to its landing, so its kinetics means little for bulky precursors.", "network": "The steps were listed by rule: the loss of each ligand, the scissions of small fragments, chosen transfers of H and of ligands, and the ways to volatile products. A step outside that list may be faster. A metal complex or silane that any of our cycles doses is taken only in the pose in which it lands, even where a step makes it on the face. Some have a form that is lower by 0.2 to about 2 eV, so such a step can be far too slow.", "rates": "Harmonic transition-state theory, on the adsorbates' own modes less a saddle's lowest, with those under 50 cm⁻¹ raised to that, and ideal gases with their full entropy. There's no tunnelling, and equivalent paths count once. Diffusion and a molecule's landing in its adsorbed state are assumed to have no barrier. An atom joins or leaves a solid, with no barrier, as a bare adatom. On a flat face a lone one usually lies well above the solid, so the last ligand may leave more easily at a real step or island. A metal atom can also do so with one of the face's O, as at a kink, and in a further run with one halogen. Either can give etching, which may or may not be real. Where DFT's layers of a compound film's own elements, or of Al or Zn, gather into islands, atoms also pass straight between those and the solids, which can speed etching as well as growth, though a step's values are a lone adatom's. Other atoms first have to leave theirs.", "simulation": "Our own mean-field rate equations, with 15 sites a nm² and nothing fitted to measurements, ran from the clean face for up to 100 cycles. Residues can go on building up for thousands, so even a growth that isn't marked as still changing may later fall, or stop. By-products never return, one with a metal, Si or B but no C or H leaves no faster than its vapour pressure in that functional allows (where it isn't also a reactant, and the calculated solids and 100 Pa of O2 can make it up; RPBE's is often many powers of ten above the others', and can give false etching), and the face keeps its structure. In a cycle, residues stay on top and block the face, and a solid that their chemical potentials favour is only noted. The precursor was also run by itself, on the steps that all its cycles on this face share, and once more with its metal's carbides, nitrides, oxides and phosphides free to grow and one atomic layer of the film within reach. Any carbon of its own can also become graphite, with no barrier, in a third such run, and in no other. In those three its own O, and its N except on a nitride, are crowded as its other fragments are. No other solid has a surface of its own, so the model can miss the growth of an oxide that ends a real window. The cycles ended sooner only where they repeated exactly, or were very slow to integrate. Any others are marked as still changing if their deposit varied by over 5% plus 0.005 atoms a nm² in the last 30, unless they swing. A swing's mean can depend on the time steps. Bare foreign adatoms that are under 1e-20 a site name no solid, unless the face also holds islands of them, or bare carbon chains.", "crowding": "A fragment's binding weakens as in DFT's layers of it, or of one with the same two or more atoms other than H, and steeply beyond the densest, which a small cell can make too sharp for a large ligand. Any other, and NH3, is raised by the layer's spreading pressure times its van der Waals footprint, and if it's volatile by at most its binding. Any attraction in DFT's layers is left out, unless single atoms gather into islands. A gas with a calculated vapour pressure counts as volatile above 1e-4 Pa, a sharp switch that can itself start or stop the growth. Only this cycle's own layers lend their curves, so another cycle on this face may crowd the same fragment differently. A molecule that may lie on top of the layer takes almost no room, so one that evaporates slowly can pile up past a layer. A metal complex's saddle is raised as its reactants are, and any other by the mean of its two sides. There are no hydrogen bonds between unlike species, so NH3 and H2O are hindered too much. In 5678 of our rev-vdW-DF2 calculations of a fragment or a saddle in a layer of another, made after this rule was chosen, the mean rise was 0.52 eV, and 0.80 eV by this rule, whose mean error was 0.50 eV (77% of the rises' mean size). 40% of those layers were of O, CO, Cl or F, and 75% on pure metals. A full layer can jam, since a step's products need their whole size in it, which can give a false lack of growth. Growth can be very sensitive to those sizes: making one residue 7% smaller cut one cycle's a hundredfold, and giving fragments that differ only in H their own sizes, in place of one, moved some onsets by over 200 K, in several functionals alike. The model also assumes that H crowds only H, that bare metal atoms crowd only each other, that a co-reactant's own O, N, halogen, Si, B, Al or Zn species crowd only each other (but for O beside a halide or oxide precursor), and that all the rest crowd each other. In DFT's layers those groups do crowd each other. The assumption stands in for a real layer's defects and for reactions on top of it, so the groups' amounts can add up to more than a real face holds. One further run has a single group. Here an adsorbed metal atom with two or more O and nothing else is crowded as those O are, since by its footprint it would take the place of a layer of O. DFT's few cells of such oxides among O crowd them less than that, so their escape may be underestimated."}, "checks_against_measurements": ["This model missed our pass mark against published processes (70% of each outcome right, and temperatures within 50 K, better than guessing their median and 75% in order). So did an earlier version, whose cases guided its changes. It ran at its own doses, on flat faces, and is fitted to no case, but wasn't built blind to any. Growth counted, self-limited or not, at any temperature that the paper tried, unless one foreign solid stayed favoured. The figures are rev-vdW-DF2's. Its new cases are too few for a pass. Of 6 processes that grew the metal, it grew it in 3, but all of those are just old cases with one more dose. In 6 that grew an oxide or a nitride, it grew no metal, but nothing else either. For 7 precursors, its temperatures of decomposition were a mean 219 K from the published ones (42% of the absolute temperature; +162 K with its sign), or 120 K (23%; +40 K) if their carbon can become graphite, against 85 K for guessing their median. Many of the published ones are only upper bounds, and one is disputed. On the old cases, which are no test of the changes, it grew the metal in 19 of the 24 that did (RPBE in 4, and rev-vdW-DF2 in 2 if every adsorbate crowds every other), and wrongly in 3 of the 11 that didn't. It was off by 78 K (16%; +58 K) in 18 lowest reported temperatures of growth, against 47 K for guessing, and by 267 K (50%; +255 K) in 8 of decomposition, or 126 K (24%; +37 K) with graphite, against 86 K. Temperatures outside 50 to 650 °C count as those ends, and without graphite 9 of the 15 precursors didn't decompose below 650 °C. Most of the processes that grew the metal burn the ligands of Ru, Rh or Ir, and none confirms the model's growth from a chloride, or of a silicide or an aluminide.", "The model also missed our pass mark on published processes for Co, Cu, Ni, Pt, W and four nitrides, with no silicide or aluminide among them. They were listed beforehand, but the model was then changed after runs on closely related cycles, and a few weren't calculated. In rev-vdW-DF2 it grew the metal in 13 of 15 that did (7 if every adsorbate crowds every other, and 4 in RPBE), though two of those were only a Cu precursor's own decomposition. The count stayed at 13 until more of nitrogen's steps were added, which made it 14, but that came after these results had been seen, so the gain is no test. It grew the metal in just 2 of 12 more that had been set aside as poorer tests. It grew a conducting nitride in 2 of 10 that did, and only from 450 °C. Of 28 that gave an oxide, another nitride or nothing, it wrongly grew the conductor in 11 (4 with that crowding), and nothing in 14. With O₂ or O₃ as the only co-reactant, all 12 processes of Co, Cu, Ni and W really gave oxides, but it gave the metal in 7. It was off by a mean 122 K (23% of the absolute temperature; +89 K with its sign) in 11 lowest reported temperatures of growth, most of all on the nitrides, against 79 K for guessing their median. In 11 temperatures of decomposition, many only bounds and none on Cu or Ni, it was off by 264 K (51%; +264 K), or 135 K (26%; +84 K) with graphite, against 66 K. Those figures count as 650 °C the 2 that didn't grow below that, and the 7 that didn't decompose (1 with graphite).", "Against the tabulated enthalpies of 26 whole reactions of 12 precursors (halides, carbonyls and RuO₄), for each molecule of precursor, the mean absolute error was 1.57 eV (47% of the mean size) in rev-vdW-DF2, 1.59 (47%) in r²SCAN+rVV10, 1.94 (57%) in optB88-vdW and 1.76 (52%) in RPBE. Every one was too far uphill in every method, so the methods' spread doesn't show this error. VASP repeated three of them in all but RPBE, and was a further 0.05 to 0.36 eV uphill (2% to 13% of the error). In rev-vdW-DF2, 93 differences between them of over 0.3 eV (5.1 on average) were 15% off, and 95% had the right sign. So rev-vdW-DF2 missed our pass mark (0.5 eV and 15%). For 3 that burn two precursors' ligands, the mean absolute error was 5.53 eV (8.9% of the mean size) in rev-vdW-DF2, 4.46 (7.1%) in r²SCAN+rVV10, 5.67 (9.1%) in optB88-vdW and 4.88 (7.8%) in RPBE. So rev-vdW-DF2 missed our pass mark (the same).", "Against 15 barriers of small molecules on Ru, Rh, Ir and NiAl, derived from measurements (three are those of functionals that match molecular beams, one of them RPBE), the mean absolute error was 0.41 eV (46% of the mean size) in rev-vdW-DF2, 0.50 (55%) in r²SCAN+rVV10, 0.35 (39%) in optB88-vdW and 0.16 (18%) in RPBE. On average rev-vdW-DF2 put the 7 from the gas 0.56 eV (77%) too low, the 5 splittings on the surface 0.29 eV (31%) too low and the 3 recombinations 0.28 eV (22%) too high. In rev-vdW-DF2, 29 differences between them of over 0.2 eV (0.87 on average) were 58% off, and 86% had the right sign. So rev-vdW-DF2 missed our pass mark (0.2 eV and 25%, with differences under 50% off and 85% right in sign). RPBE met it. Trends between faces are barely tested. No measured case had a halogen, a precursor or a large ligand, or was on Mo or a silicide.", "Against 9 binding energies of H, O and small molecules on Ru, Rh and Ir, derived from measurements, the mean absolute error was 0.33 eV (29% of the mean size) in rev-vdW-DF2, 0.49 (43%) in r²SCAN+rVV10, 0.33 (29%) in optB88-vdW and 0.29 (25%) in RPBE. In rev-vdW-DF2, all of them were too strong. RPBE's error is mostly that of NH₃ and two alkanes, which it binds too weakly or not at all. In rev-vdW-DF2, 7 differences between them of over 0.2 eV (0.61 on average) were 25% off, and 100% had the right sign. So rev-vdW-DF2 missed our pass mark (0.2 eV and 25%, with differences under 50% off and 85% right in sign). Trends between faces are barely tested. No measured case had a halogen, a precursor or a large ligand, or was on Mo or a compound."], "this_network": {"fragments": 19, "steps": {"with a saddle": 15, "with no saddle on their lowest proposed path": 2, "with an estimated top": 1, "dropped, since a fragment of theirs falls apart by itself": 4}, "layers": 2}, "how_steps_are_given": "Each functional's list is the reaction energy and the barrier (electronic, in eV), and log10 of the rate constant per second at 200, 300 and 400 °C. All are for the bare face, and count from reactants that lie apart, so crowding changes them. A rate is the constant times each reactant's coverage, and a landing's is for one site at its dose's pressure. The bonds and the prefactor are rev-vdW-DF2's, and the prefactor goes with the electronic barrier at 300 °C. The lists of fastest steps rank only scissions, chosen transfers and desorption, and not additions or most other reverse steps, which may be faster.", "cycle": {"simulation": "rev-vdW-DF2's at 400 °C", "outcome": "no growth of Mo, with solid MoO2 favoured", "route": "A closed route for one unit of film, which doesn't run at any useful rate. It's pieced together from the commonest steps in any of that simulation's cycles, with a preference for taking up a co-reactant and for ordinary by-products. On balance this route takes up no O2.", "net": {"reaction": "MoCl5(g) → Mo(s) + 5/2 Cl2(g)", "electronic energy, and free energy at 200, 300 and 400 °C with each gas at 1 bar, in eV": {"rev-vdW-DF2": [4.97, 4.08, 3.91, 3.74], "r²SCAN+rVV10": [5.58, 4.69, 4.52, 4.35], "optB88-vdW": [5.21, 4.32, 4.14, 3.98], "RPBE": [5.01, 4.12, 3.95, 3.78]}, "agreement": "The functionals agree on the sign at 300 °C, where they differ by up to 0.61 eV, or 15% of its mean size.", "by_other_methods": {"about": "Enthalpy at 298 K, partly from measurement. The gases and the solid's free atoms are in each method, in Gaussians, with rev-vdW-DF2's vibrations. The atoms condense by their elements' measured enthalpies of sublimation (CRC Handbook, 2000), and a compound forms from its elements in rev-vdW-DF2. It has no spin–orbit coupling, whose lowering of a heavy atom would put deposition further downhill. No rate or simulation uses it. Against the tabulated enthalpies of 12 reductions of gaseous halides and oxides by H₂, the mean absolute error was 0.46 eV (20% of the mean size) in ωB97M-V, 0.55 (23%) in ωB97M(2) and 0.35 (15%) in CCSD(T). So ωB97M-V missed our pass mark (0.5 eV and 15%). On the 26 reactions by which the slabs' methods were checked, the mean absolute error was 0.72 eV (21% of the mean size) in ωB97M-V, 0.85 (25%) in ωB97M(2) and 0.32 (9.4%) in CCSD(T). On the 3 that burn ligands, the mean absolute error was 1.68 eV (2.7% of the mean size) in ωB97M-V, 1.68 (2.7%) in ωB97M(2) and 0.32 (2.1%) in CCSD(T) (on the 1 that gave a value). No scored case had Rh or Ir.", "enthalpy_at_25_°C_eV": {"CCSD(T)": 3.91, "ωB97M-V": 3.72, "ωB97M(2)": 4.34}}}, "doses": [{"dose": "MoCl5", "sum": "MoCl5(g) → Mo(s) + 5/2 Cl2(g)", "steps": [{"step": "MoCl5(g) → MoCl5*", "rev-vdW-DF2": [-6.95, 0.0, 3.7, 3.6, 3.6], "r²SCAN+rVV10": [-7.53, 0.0, 3.7, 3.6, 3.6], "optB88-vdW": [-6.86, 0.0, 3.7, 3.6, 3.6], "RPBE": [-4.98, 0.0, 3.7, 3.6, 3.6]}, {"step": "MoCl5* → MoCl2* + 3 Cl*, with no saddle by assumption", "note": "Many starts of MoCl5* fell apart as they relaxed on the learned potential PET-MAD, so the simulation lets it split and rejoin with no saddle, beside any path that has one. DFT didn't test that.", "reaction_energy_eV": {"rev-vdW-DF2": -2.93, "r²SCAN+rVV10": -3.2, "optB88-vdW": -2.94, "RPBE": -3.15}}, {"step": "MoCl2* → MoCl* + Cl*", "rev-vdW-DF2": [-0.03, 0.23, 10.2, 10.7, 11.0], "r²SCAN+rVV10": [-0.07, 0.24, 10.1, 10.6, 10.9], "optB88-vdW": [-0.03, 0.24, 10.2, 10.6, 10.9], "RPBE": [0.03, 0.34, 9.1, 9.7, 10.2], "bonds_at_the_saddle": "Mo–Cl 3.09 Å", "log10_prefactor": 12.7}, {"step": "MoCl* → Mo* + Cl*", "rev-vdW-DF2": [0.15, 0.39, 8.5, 9.2, 9.7], "r²SCAN+rVV10": [0.15, 0.41, 8.2, 9.0, 9.5], "optB88-vdW": [0.14, 0.39, 8.5, 9.2, 9.7], "RPBE": [0.24, 0.52, 7.1, 8.1, 8.7], "bonds_at_the_saddle": "Mo–Cl 3.20 Å", "log10_prefactor": 12.6}, {"step": "2 Cl* → Cl2(g)", "times": "5/2", "note": "No minimum was found for Cl2*, whose pieces stand for it.", "rev-vdW-DF2": [5.98, 5.98, -48.2, -37.3, -29.6], "r²SCAN+rVV10": [6.59, 6.59, -54.7, -42.6, -34.2], "optB88-vdW": [6.04, 6.04, -48.9, -37.8, -30.1], "RPBE": [5.21, 5.21, -40.1, -30.6, -23.9], "log10_prefactor": 15.3}, {"step": "Mo* → Mo(s)", "reaction_energy_eV": {"rev-vdW-DF2": -0.21, "r²SCAN+rVV10": -0.24, "optB88-vdW": -0.19, "RPBE": -0.17}}]}]}, "competing_reactions": {"fastest_steps_of_each_reactant_and_ligand": {"MoCl5*": [{"step": "MoCl5* → MoCl4* + Cl*", "note": "Its lowest proposed path had no saddle. Any further barrier is the height of a pose on that path over the lowest one. In DFT further bonds parted beyond its top.", "rev-vdW-DF2": [-0.64, 0.0, 13.0, 13.1, 13.0], "r²SCAN+rVV10": [-0.69, 0.0, 13.0, 13.1, 13.1], "optB88-vdW": [-0.76, 0.0, 13.0, 13.0, 12.9], "RPBE": [-0.72, 0.0, 12.7, 12.6, 12.5], "log10_prefactor": 13.1}, {"step": "MoCl5* → MoCl2* + 3 Cl*, with no saddle by assumption", "values": "as above"}, {"step": "MoCl5* → MoCl5(g)", "rev-vdW-DF2": [6.95, 6.95, -54.8, -42.1, -33.2], "r²SCAN+rVV10": [7.53, 7.53, -61.0, -47.2, -37.5], "optB88-vdW": [6.86, 6.86, -53.8, -41.3, -32.5], "RPBE": [4.98, 4.98, -33.8, -24.8, -18.4], "log10_prefactor": 19.0}]}, "the_precursor_alone": {"about": "One dose and purge of the precursor on the clean face at 400 °C, in rev-vdW-DF2's simulation.", "gases_given_off_less_taken_up_per_nm2": {"MoCl5(g)": -240, "MoCl4(g)": 240, "Cl2(g)": 120, "Cl(g)": 0.0062}, "left_on_each_nm2": {"Cl*": 2.2, "MoCl3*": 2.2, "Mo*": 0.97}, "doubt": "For its gases to leave at 400 °C, the model's crowding has to weaken their binding: MoCl4's by at least 3.0 eV and Cl2's by at least 3.8 eV. On a real face they may stay, or react in another way.", "one_of_its_routes": "MoCl5(g) → MoCl4(g) + 1/2 Cl2(g)", "steps": [{"step": "MoCl5(g) → MoCl5*", "values": "as above"}, {"step": "MoCl5* → MoCl4* + Cl*", "values": "as above"}, {"step": "MoCl4* → MoCl4(g)", "rev-vdW-DF2": [5.66, 5.66, -41.3, -31.0, -23.8], "r²SCAN+rVV10": [5.83, 5.83, -43.1, -32.5, -25.1], "optB88-vdW": [5.66, 5.66, -41.3, -31.0, -23.8], "RPBE": [3.8, 3.8, -21.5, -14.7, -9.9], "log10_prefactor": 18.7}, {"step": "2 Cl* → Cl2(g)", "times": "1/2", "values": "as above"}]}, "by_thermodynamics": {"about": "Each reactant's most favourable overall reaction by itself or with the film, whatever its rate, among the calculated solids and this network's gases, by rev-vdW-DF2's free energy at 300 °C.", "MoCl5": {"reaction": "3/2 Mo(s) + MoCl5(g) → 5/2 MoCl2(s)", "electronic energy, and free energy at 200, 300 and 400 °C with each gas at 1 bar, in eV": {"rev-vdW-DF2": [-3.11, -1.89, -1.65, -1.41], "r²SCAN+rVV10": [-3.41, -2.19, -1.95, -1.71], "optB88-vdW": [-3.35, -2.12, -1.88, -1.64], "RPBE": [-1.74, -0.52, -0.28, -0.04]}, "agreement": "The functionals agree on the sign at 300 °C, where they differ by up to 1.67 eV, or 116% of its mean size."}, "O2": {"reaction": "Mo(s) + O2(g) → MoO2(s)", "electronic energy, and free energy at 200, 300 and 400 °C with each gas at 1 bar, in eV": {"rev-vdW-DF2": [-6.27, -5.32, -5.13, -4.94], "r²SCAN+rVV10": [-6.48, -5.53, -5.34, -5.15], "optB88-vdW": [-6.56, -5.61, -5.42, -5.23], "RPBE": [-5.19, -4.23, -4.04, -3.86]}, "agreement": "The functionals agree on the sign at 300 °C, where they differ by up to 1.38 eV, or 28% of its mean size."}}, "decomposition_in_the_gas": {"method": "Single points in Gaussian bases in our DFT code, on PBE0-D3(BJ) structures, for the single steps that a search with the learned potential OrbMol-v2 found likeliest. Saddles have transition-state theory's rates, and bonds that break without one a ceiling, from rejoining at every collision. The rates are for 10 Pa of the vapour in 100 Pa of N2, and are forward ones alone, so less is lost where the products rejoin. Surfaces, chains and routes of several steps aren't counted, and can be far faster. Against 5 measured rates of silanes' and aluminium alkyls' eliminations at high pressure, the rates were off by a mean factor of 18.1 in ωB97M-V, 19.8 in PBE0-D3(BJ) and 86.0 in r²SCAN-D4. As free-energy barriers, in ωB97M-V, 8 differences between them of over 0.2 eV (0.68 on average) were 29% off, and 100% had the right sign. So ωB97M-V missed our pass mark (tenfold, with differences under 50% off and 85% right in sign). No transition metal's rate was checked, nor the slowing at low pressure. These rates aren't in the simulation.", "MoCl5": {"fastest_at_400_°C": "MoCl5 → MoCl4 + Cl", "log10 of a ceiling on the calculated channels' forward rate per second at 200, 300 and 400 °C": {"ωB97M-V": [-2.2, 0.4, 2.0], "PBE0-D3(BJ)": [-3.7, -0.8, 1.1], "r²SCAN-D4": [-5.9, -2.4, -0.1], "ωB97M(2)": [-4.0, -1.0, 0.9], "CCSD(T)": [-3.0, -0.3, 1.5]}}, "O2": {"fastest_at_400_°C": "O2 → 2 O", "log10 of a ceiling on the calculated channels' forward rate per second at 200, 300 and 400 °C": {"ωB97M-V": [-48.3, -38.7, -32.0], "PBE0-D3(BJ)": [-49.1, -39.4, -32.5], "r²SCAN-D4": [-51.4, -41.2, -34.1], "ωB97M(2)": [-47.9, -38.4, -31.7], "CCSD(T)": [-45.8, -36.6, -30.2]}}}}, "simulated_growth": {"about": "Simulated every 25 °C. Growth is the metal's atoms a nm² in the last cycle, and counts from 0.15. It's unlimited, as in chemical vapour deposition, if it's over 30 or if a dose of the precursor by itself still deposits over a quarter as much after 200 to 1,900 s of it, on the shared steps, which lack any traps or routes that this cycle's add. That deposit may then still be changing, by tenfold or more. What one reactant deposits otherwise is named at about that share, and etching is a net loss of the metal. Such rates assume an endless supply of gas. Self-limited growth needn't be saturated, since the cycle may clear the residues that stop a reactant by itself. A window is where growth is self-limited, the metal's share of the deposit is within 9 at.% of the film's, the precursor doesn't go on depositing with its residues, and no foreign solid is named. One is named only if it's favoured at the end of every dose (in unlimited growth, of the precursor's), among the elements and the incomplete set of compounds, nearly all binary, that were calculated. The face also has to hold over one atom a nm² of each of its foreign elements, even if only in whole ligands, so a solid may be favoured within a window too. Of several, the one that gains most for each of its atoms is named, though another may be more stable. All four functionals put every checked deposition from a halide, a carbonyl or RuO4 too far uphill, by about half of its enthalpy's mean size, so a lack of growth, or etching, may be false even where they agree.", "doubt": "MoO3 leaves as fast as its vapour pressure in the model allows at 650 °C in rev-vdW-DF2; 350 °C in RPBE. That rate is an upper bound, and the pressure can be several powers of ten off, so any etching, onset or end of growth there is unsure. Up to 400 °C the film is etched as MoO3 in only some functionals (350 °C in RPBE), so that may be their error. At 350 °C that gas's vapour pressure is about 1e-16 Pa in rev-vdW-DF2, 1e-20 Pa in r²SCAN+rVV10, 1e-17 Pa in optB88-vdW and 1e-5 Pa in RPBE. Near or below the simulated amounts of O*, DFT's layers rebuild the face or react, so their saturation is unsure, and a real face may go on reacting.", "rev-vdW-DF2": {"outcomes": {"50 to 625 °C": "no growth of Mo, with solid MoO2 favoured", "650 °C": "etching"}, "°C": [100, 150, 200, 250, 300, 350, 400], "Mo in a cycle": [0, 0, 0, 0, 0, 0, 0], "Mo from the precursor alone": [0, 0, 0, 0, 0, -0.038, -2.7], "at_400_°C_where_the_cycles_give_no_growth": {"left_on_each_nm2": {"O*": 24, "Mo*": 0.97}}}, "r²SCAN+rVV10": {"outcomes": {"50 to 650 °C": "no growth of Mo, with solid MoO2 favoured"}, "°C": [100, 150, 200, 250, 300, 350, 400], "Mo in a cycle": [0, 0, 0, 0, 0, 0, 0], "Mo from the precursor alone": [0, 0, 0, 0, 0, 0, -0.015], "at_400_°C_where_the_cycles_give_no_growth": {"left_on_each_nm2": {"O*": 24, "Mo*": 0.56}}}, "optB88-vdW": {"outcomes": {"50 to 650 °C": "no growth of Mo, with solid MoO2 favoured"}, "°C": [100, 150, 200, 250, 300, 350, 400], "Mo in a cycle": [0, 0, 0, 0, 0, 0, 0], "Mo from the precursor alone": [0, 0, 0, 0, 0, -0.031, -2.1], "at_400_°C_where_the_cycles_give_no_growth": {"left_on_each_nm2": {"O*": 24, "Mo*": 1.2}}}, "RPBE": {"outcomes": {"50 to 325 °C": "no growth of Mo, with solid Mo4O11 favoured", "350 °C": "etching, with solid Mo4O11 favoured", "375 to 500 °C": "no growth of Mo, with solid Mo4O11 favoured", "525 to 650 °C": "etching"}, "°C": [100, 150, 200, 250, 300, 350, 400], "Mo in a cycle": [0, 0, 0, 0, 0, -3.4, 0], "Mo from the precursor alone": [0, 0, -0.4, -2.0, -2.5, -12, -140], "at_400_°C_where_the_cycles_give_no_growth": {"left_on_each_nm2": {"O*": 24, "Mo*": 1.9}}}, "rev-vdW-DF2, if every adsorbate crowds every other": {"50 to 625 °C": "no growth of Mo, with solid MoO2 favoured", "650 °C": "etching"}, "rev-vdW-DF2, if a metal atom can join or leave the film with one halogen, as at a kink": {"50 to 275 °C": "no growth of Mo, with solid MoO2 favoured", "300 °C": "etching, with solid MoCl2 favoured", "325 to 625 °C": "no growth of Mo, with solid MoO2 favoured", "650 °C": "etching"}}, "one_simulated_cycle": {"about": "Cycle 3 of rev-vdW-DF2's simulation at 400 °C, on each nm². Only the largest amounts are given.", "doses": [{"dose": "MoCl5", "gases_given_off_less_taken_up": {"O2(g)": 0.0051}, "left_after_its_purge": {"O*": 24, "Mo*": 0.97}}, {"dose": "O2", "gases_given_off_less_taken_up": {"O2(g)": -0.0051}, "left_after_its_purge": {"O*": 24, "Mo*": 0.97}}]}, "simulated_window_up_to_400_°C": {"rev-vdW-DF2": "none", "r²SCAN+rVV10": "none", "optB88-vdW": "none", "RPBE": "none", "agreement": "No functional has one.", "rev-vdW-DF2, if every adsorbate crowds every other": "none", "rev-vdW-DF2, if a metal atom can join or leave the film with one halogen, as at a kink": "none"}}